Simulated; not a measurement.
{"formula": "Sr4Fe3IrSi4", "space_group": "Pm", "property": "magnetic ground state among collinear orders", "method": {"name": "r²SCAN+rVV10", "program": "dft", "known_error": "On metals of V to Ni other than oxides and halides in our tests, it told rightly whether a magnet has a net moment or is an antiferromagnet in 82 of 96, made strong magnets' net moments 14% too large on average, and gave moments to 13 of 22 that have no magnetic order. Its competing phases and elements may have used any of our builds. Put on one zero, their energies agreed within 0.13 meV per atom in nine of ten, but about one magnetic run in fifty ended in another state."}, "notes": ["The moments are spins alone, and a site's is that within a sphere whose radius is about 0.4 of its atom's shortest bond.", "A label such as Fe3 counts that element's sites, in the structure's order.", "The values with spin–orbit coupling rest on a further run, with no atom moved and the spins started along c. All the others leave it out.", "r²SCAN puts the magnetic metals Cr, Fe and Co too low in energy beside many of their compounds, so one that has been made can seem unstable, most of all where that element is among its competing phases.", "Plain r²SCAN's moments in the antiferromagnetic metals that we tested were about right where the measured ones are large, but 1 to 2 μB too high where those are about 2 μB or less. Plain r²SCAN also gives moments, small or large, to many metals that have no magnetic order."], "caution": "Some of these results are doubtful; see the notes after them.", "values": {"magnetic_order": "antiferromagnetic", "kind_of_order_is_decided_in_this_method": true, "net_moment_μB_per_formula_unit": 0.0, "site_moments_μB": {"Fe3": [2.42, -2.42], "Fe1": [2.45, -2.45], "Fe2": [2.21, -2.21], "Si3": [0.04, -0.04], "Si4": [0.04, -0.04], "Si2": [0.04, -0.04]}, "with_spin_orbit": {"sizes_of_spin_moments_μB": {"Fe": {"from": 2.2, "to": 2.44}}}, "without_it_on_the_same_k_points": {"sizes_of_spin_moments_μB": {"Fe": {"from": 2.21, "to": 2.44}}}, "list_of_orders": [{"order": "the ground state's order (spins opposed in half of the Fe–Fe pairs at 2.81 Å, half at 3.97 Å and half at 9.03 Å)", "energy_meV_per_magnetic_atom": -25}, {"order": "spins opposed in half of the Fe–Fe pairs at 2.81 Å, half at 3.97 Å and all at 9.03 Å", "energy_meV_per_magnetic_atom": -19.1}, {"order": "parallel spins", "energy_meV_per_magnetic_atom": 0}, {"order": "spins opposed in none of the Fe–Fe pairs at 2.81 Å, none at 3.97 Å and all at 9.03 Å", "energy_meV_per_magnetic_atom": 1.9}, {"order": "spins opposed in all of the Fe–Fe pairs at 2.81 Å, none at 3.97 Å and all at 9.03 Å", "energy_meV_per_magnetic_atom": 16.6}]}, "structure": {"cell": {"a": 3.961, "b": 3.993, "c": 18.016, "beta": 90.45}, "sites": [["Sr", "1a", 0, 0, 0], ["Sr", "1a", 0.0204, 0, 0.5006], ["Sr", "1b", 0.494, 0.5, 0.8069], ["Sr", "1b", 0.5102, 0.5, 0.3053], ["Fe", "1a", 0.484, 0, 0.6525], ["Fe", "1a", 0.505, 0, 0.1502], ["Fe", "1b", 0.0308, 0.5, 0.6552], ["Ir", "1b", 0.0055, 0.5, 0.1523], ["Si", "1a", 0.0075, 0, 0.2231], ["Si", "1a", 0.9863, 0, 0.7263], ["Si", "1b", 0.5031, 0.5, 0.0801], ["Si", "1b", 0.5292, 0.5, 0.5818]], "relaxed_in": "r²SCAN+rVV10", "starting_structure": "a calculated one, made by putting other elements into a structure from the Materials Project or the Crystallography Open Database and relaxing it with the learned potential PET-OMat"}, "ground_state": {"method": "r²SCAN+rVV10", "program": "dft", "energy_above_hull_meV_per_atom": 114}, "notes_on_the_results": {"notes": ["By their coarse meshes of k-points, the list's energies can be several meV off.", "The crystal's relaxation began in space group P-4m2 with 12 atoms in the primitive cell, and didn't keep that symmetry.", "Spins are parallel out to 2.69 Å, and opposed in all of the Fe1–Fe3 pairs at 2.95 Å and in all of the Fe1–Fe1 pairs at 3.96 Å. The spins form (1 0 −1) layers 1.8 to 2.1 Å apart, two up and two down. In the usual tetragonal axes of the undistorted crystal, they are (101) layers.", "This is the lowest state found from 33 collinear starts. The list's distances and energies, per Fe, are from rougher runs with fewer k-points, on one structure close to the final one. With the two compared states relaxed and with the full k-points, this state lies 44 meV per Fe below parallel spins. The list leaves out further states, from +11.4 up."]}}